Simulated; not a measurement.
{"formula": "La6RuIr2Au", "space_group": "R3", "property": "optical response and colour of a metal", "method": {"name": "r²SCAN", "program": "dft", "known_error": "In our tests on 21 metals, its reflectance near 633 nm missed the measured one by 4 percentage points in the median, but by 19 to 28 in copper, TiN and AuAl₂, and in an earlier test by 38 in VN."}, "notes": ["The spectrum is that of independent particles, without local fields or spin–orbit coupling. The free electrons' damping isn't calculated, but taken as 0.1 eV. The transitions between bands are smeared by 0.1 eV, and their lifetimes, which would smooth peaks and dips, are left out.", "A reflectance is a flat surface's at normal incidence, and the colour is that of its mirror reflection in daylight. They and ε are means over polarisations. The film is free-standing and has that mean ε, and the sunlight is AM1.5G. The sphere is far smaller than the wavelength, and a value for a range is a mean over photon energy.", "r²SCAN misplaces the f levels of La, so the transitions from or to them are unreliable.", "The lowest plasmon is taken as the first energy at which ε₁ rises through zero with an ε₂ under 2, or under 5 if that zero is sharp. The strongest peak of energy loss can lie far higher. Over 8 eV ε₁ often grazes zero, so the plasmon can be many eV wide, and another zero could have counted. Its energy hasn't been tested against measurement."], "structure": {"cell": {"a": 7.287, "c": 20.135}, "sites": [["La", "9b", 0.0021, 0.3456, 0], ["La", "9b", 0.005, 0.6447, 0.1737], ["Ru", "3a", 0, 0, 0.5876], ["Ir", "3a", 0, 0, 0.418], ["Ir", "3a", 0, 0, 0.9239], ["Au", "3a", 0, 0, 0.0892]], "relaxed_in": "r²SCAN", "starting_structure": "a calculated one from the Alexandria database"}, "values": {"unscreened_plasma_energy_of_free_electrons_eV": 2.09, "least_unscreened_plasma_energy_over_polarisations_eV": 2.03, "polarisation_of_plasmon_and_onset": "none, as they are those of the mean ε", "lowest_plasmon_eV": 11.09, "interband_onset_eV": null, "reflectance_percent": {"450 nm": 49, "550 nm": 49, "633 nm": 48, "650 nm": 48}, "permittivity_at_633_nm": {"ε1": 3.8, "ε2": 18}, "interband_ε2": {"0.5 eV": 54, "0.75 eV": 38, "1 eV": 33, "1.25 eV": 26, "1.5 eV": 21, "2 eV": 18, "3 eV": 14, "5 eV": 6.8}, "colour_CIELAB": {"L*": 75, "a*": -2, "b*": 0, "C*": 2}, "sunlight_absorbed_by_an_opaque_piece_percent": 47, "daylight_through_a_10_nm_film_percent": 26, "width_of_hyperbolic_range_eV": 0.0, "absorption_of_a_small_sphere_in_water_um2_per_um3": {"400 to 700 nm": 15, "700 to 1350 nm": 6.1}, "mean_interband_ε2_from_800_to_2500_nm": 33}, "ground_state": {"method": "r²SCAN", "program": "dft", "energy_above_hull_meV_per_atom": 67, "magnetic_order": "none"}, "notes_on_the_results": {"notes": ["The free electrons' plasma energy is 2.09 eV (2.0 across c and 2.2 along c). The mean ε₁ first rises through zero at 0.72 eV, but with an ε₂ of 41 that is too damped to count as a plasmon. The lowest zero that is sharp, or has little loss, is the plasmon at 11.09 eV.", "The mean ε₂ of the transitions between bands is already over 1 at 0.3 eV, the lowest energy that is looked at, so no onset is given. A clear window, in which it stays under 1 just above the plasmon, is looked for only where the plasmon lies under 5 eV.", "At 633 nm, depending on the polarisation, it reflects 45% across c and 53% along c, a contrast of 8 points.", "The absorption of a small sphere of it in water has no strong, clear peak between 0.5 and 5 eV, but rises to 79 μm² per μm³ by 5 eV. The sphere's plasmon needs ε₁ near −3.5 and a small ε₂.", "From 2.11 eV to 3.07 eV, ε₁ is negative for one polarisation and positive for another, and that is the widest of several such stretches. But to count as hyperbolic it has to be larger in size than ε₂ in both, and no such range is 0.05 eV wide. Within that stretch it comes nearest at 2.64 eV, where ε is 2.8 + 15i across c and −4.1 + 16i along c."]}, "run_times": {"this_property": ["r²SCAN single point with independent-particle optics (10 atoms, 6×6×6 k-mesh, 238 bands, k·p interpolation between the k-points): 5.0 min on 4 vCPUs (AMD EPYC)."]}}